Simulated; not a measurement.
{"subject": "A step of wet etching: the Si–C bond of Si(OH)₃–CH₃, attacked in water by F⁻ with NH₄⁺, with 3 further water molecules", "context": "The cluster is a free molecule that stands for one site of a low-k organosilicate, with no lattice to hold it. The etchant is met in ammonium fluoride. Clusters and etchants are crossed systematically, so this needn't be a workable etch, and one step's rate isn't a film's etch rate.", "cluster_smiles": "O[Si:1](O)(O)[CH3:2]", "etchant_smiles": "[F-:3].[NH4+]", "numbered_atoms": "1 is the centre, 2 leaves it, and 3 or an atom like it attacks. Protons on N, O, S and halogens are free to move, so the names are of the starting forms.", "total_charge": 0, "method": {"search": "A learned potential (OrbMol-v2), with a correction for the solvent that we fitted to DFT, searched at random for the complexes, intermediates and saddles, with protons passing directly or by way of the other molecules. It kept only paths on which the named etchant breaks the named bond, though a water may bind the centre too, and which leave the cluster's other bonds whole. So an attack by another of the molecules, on another bond or on a capping group may be faster. Most of that search ran on a quicker network that we taught to copy the potential, which then refined the lowest. All structures are closed shells, so no path by way of radicals, or of the solid's own electrons and holes, was searched.", "structures_and_vibrations": "B3LYP-D4 in PySCF, in a C-PCM continuum of water with SMD's radii (but at least 2 Å for metals), then converged the lowest candidates, followed each saddle downhill to both its ends by relaxations in short steps, and gave the vibrations, by differences of its forces. Its basis is def2-SVP on H to F, and def2-TZVP on heavier atoms without the main groups' f functions, with diffuse functions on N, chalcogens and halogens. Every structure, vibration and energy here is from DFT or beyond. ", "energies": "Final energies are single points by PySCF, in the def2-TZVPD basis with density fitting, in SMD's continuum of water at 25 °C, with SMD18's radii for Br and I and at least 2 Å for each metal. Elements past Kr have def2's scalar-relativistic core potentials, and there is no other relativity, no spin–orbit coupling and no counterpoise correction. The second continuum is C-PCM, with 1.2 times the van der Waals radii (1.32 Å for H, and at least 2.4 Å for metals) and no surface tensions. The values in a vacuum are on the same structures. There most ions with two or more negative charges don't bind their last electrons, which only the basis holds in. CCSD(T) is a composite estimate of its basis limit in a vacuum, with ωB97M-V's solvation energy added: Hartree–Fock in quadruple zeta, MP2's correlation extrapolated from triple and quadruple zeta (both by PySCF), and Psi4's DLPNO-CCSD(T) less its local MP2 in triple zeta, with its normal cut-offs, but for a tight one on pairs and looser ones on triples. The bases are jun-cc-pV(n+d)Z for H, B to F and Al to Cl, cc-pwCVnZ for the d block, and aug-cc-pwCVnZ less its highest diffuse shell for the heavier p block, with core potentials from Cu on. The d block's outer cores and the heavier p block's d shells are correlated, and other cores are frozen. On 14 small reactions of ours, the local approximation was 0.014 eV (0.6% of their mean size) from canonical CCSD(T) on average, and at most 0.04 eV (3%), and bound every complex a little too weakly.", "charges_and_bond_orders": "Charges, Wiberg's bond orders (both in intrinsic atomic orbitals) and frontier levels are ωB97M-V's in SMD. Atoms are numbered by their lines in that point's own structure, and angles are in degrees.", "free_energies": "A free energy adds to each method's energy the zero-point and thermal terms of a rigid rotor and harmonic oscillator, with Grimme's free-rotor entropy for soft modes, at 1 mol/L. Each state is the lowest arrangement that was found for it, with no symmetry number or entropy of conformers, so values are for one bond. Changes of conformer and of hydrogen bonds, the moves of protons away from an intermediate's centre or within the reactants' and products' complexes, and a metal's uptake of water are all taken to be fast.", "barriers_and_rates": "The barrier is the largest rise in free energy along the path, from the separate reactants, their complex, or any intermediate that is reached before that rise's top. B3LYP-D4, with estimated thermal terms, judges which minima off the path are so reached. But where such a minimum seemed deep enough to raise the barrier, and its way in lay within about 30 kJ/mol of that top, ωB97M-V at 25 °C settles it for all methods. Every method's barrier is along the path that is lowest by ωB97M-V, which needn't be its own lowest. Rates are Eyring's, with no tunnelling or recrossing. The continuum is that of pure water at 25 °C at every temperature, which is a rough stand-in for a hot or concentrated bath, and its own entropy is counted in the energy. Bringing molecules together costs a gas's entropy here, so a barrier from the separate reactants probably grows too fast with temperature, by roughly 15 kJ/mol in 100 K, and these rates give no reliable activation energy."}, "known_errors": "These calculations missed their check against measurements, in every method. On 31 measured rates of molecules in water, ωB97M-V's barriers are 13 kJ/mol (17%) off on average, which is over a hundredfold in rate. It orders 49 of 53 clearly different pairs of molecules' rates rightly, but its differences are about as far off as the measured ones are large. Against 19 etch rates of Si, Ge and their compounds, each taken as one site's barrier, it's 27 kJ/mol (30%) off, and orders only 16 of 21 clear pairs rightly, so it doesn't predict selectivities. Its 22 activation energies are 30 kJ/mol (51%) too low on average. No molecule tested an oxidation, fluoride's attack on Si, or any bond of Si or Ge but Si–O, and nothing tested HfO₂, ZrO₂, a low-k film or any III–V compound but AlN. In our own tests, three new searches in place of the one, with an earlier and less thorough way of following them up, moved 102 barriers by 4 kJ/mol (6%) on average, 13 of them by over 10, and by at most 26. Converging and vibrating the structures again in a triple-zeta basis on every atom moved 21 smaller cases' barriers by 1.2 kJ/mol (1.4%) on average, and by at most 4. The forces leave out the grid's response. Adding it, on a finer grid, moved 34 structures' free energies by 0.3 kJ/mol on average (0.4% of a typical barrier), and by at most 3.", "separate_reactants": {"about": "The zero of every level is the cluster alone at 1 mol/L, and the etchant together with its waters at 1 mol/L, each in the continuum. That leaves out the coming together of F⁻ and NH₄⁺ from a dilute bath, whose free energy is −6 kJ/mol by ωB97M-V at 1 mol/L, from three waters round each. The etchant's waters are arranged as in a further search, for forms with fewer hydrogen bonds, whose softer vibrations lower the free energy. ", "cluster": {"centre": "Si2", "centre's_charge": 1.86, "centre's_neighbours": [{"atoms": "Si2–C1", "group": "CH₃, which leaves", "length_ang": 1.842, "bond_order": 0.79, "charge": -0.95}, {"atoms": "Si2–O3", "group": "OH", "length_ang": 1.65, "bond_order": 0.74, "charge": -0.92, "hydrogen_bonds_accepted": 0, "angle_from_the_leaving_atom": 114}, {"atoms": "Si2–O4", "group": "OH", "length_ang": 1.65, "bond_order": 0.74, "charge": -0.92, "hydrogen_bonds_accepted": 0, "angle_from_the_leaving_atom": 114}, {"atoms": "Si2–O5", "group": "OH", "length_ang": 1.651, "bond_order": 0.75, "charge": -0.92, "hydrogen_bonds_accepted": 0, "angle_from_the_leaving_atom": 106}], "highest_filled_eV": -11.13, "lowest_empty_eV": 0.699}, "etchant_with_its_waters": {"molecules": "F⁻ + NH₄⁺ + 3 H₂O", "highest_filled_eV": -11.274, "imaginary_modes_counted_as_real_per_cm": ["50i", "33i", "23i", "15i"]}}, "mechanism": "associative: the centre takes a new group, and the bond breaks afterwards", "lowest_path_found": [{"point": "the reactants' complex", "molecules": "SiCH₆O₃ + F⁻ + NH₄⁺ + 3 H₂O", "free_energy_at_25_C_kJ_per_mol": {"ωB97M-V": 25.1, "PBE0-D3(BJ)": 16.5, "r²SCAN-D4": 15.0, "LC-ωPBE-D3(BJ)": 28.0, "CCSD(T)": 30.0, "ωB97M-V in C-PCM": 13.3}, "energy_without_thermal_terms_by_ωB97M-V_kJ_per_mol": -57.4, "centre": "Si2", "centre's_charge": 1.83, "centre's_neighbours": [{"atoms": "Si2–C5", "group": "CH₃, which leaves", "length_ang": 1.845, "bond_order": 0.8, "charge": -0.94}, {"atoms": "Si2–O1", "group": "OH", "length_ang": 1.642, "bond_order": 0.77, "charge": -0.95, "hydrogen_bonds_accepted": 0, "angle_from_the_leaving_atom": 108}, {"atoms": "Si2–O3", "group": "OH", "length_ang": 1.646, "bond_order": 0.77, "charge": -0.94, "hydrogen_bonds_accepted": 0, "angle_from_the_leaving_atom": 109}, {"atoms": "Si2–O4", "group": "OH", "length_ang": 1.661, "bond_order": 0.71, "charge": -0.92, "hydrogen_bonds_accepted": 1, "angle_from_the_leaving_atom": 112}]}, {"point": "saddle 1", "what": "Between the two ends of its descents, Si2–F6 forms.", "unstable_mode_per_cm": "163i", "that_mode_mostly_changes": ["Si2–F6"], "free_energy_at_25_C_kJ_per_mol": {"ωB97M-V": 65.2, "PBE0-D3(BJ)": 66.1, "r²SCAN-D4": 64.0, "LC-ωPBE-D3(BJ)": 72.3, "CCSD(T)": 73.8, "ωB97M-V in C-PCM": 56.1}, "energy_without_thermal_terms_by_ωB97M-V_kJ_per_mol": -16.0, "centre": "Si2", "centre's_charge": 1.82, "centre's_neighbours": [{"atoms": "Si2–C5", "group": "CH₃, which leaves", "length_ang": 1.856, "bond_order": 0.79, "charge": -0.93}, {"atoms": "Si2–O1", "group": "OH", "length_ang": 1.661, "bond_order": 0.74, "charge": -0.92, "hydrogen_bonds_accepted": 0, "angle_from_the_leaving_atom": 119}, {"atoms": "Si2–O3", "group": "OH", "length_ang": 1.677, "bond_order": 0.69, "charge": -0.9, "hydrogen_bonds_accepted": 1, "angle_from_the_leaving_atom": 119}, {"atoms": "Si2–O4", "group": "OH", "length_ang": 1.698, "bond_order": 0.65, "charge": -0.9, "hydrogen_bonds_accepted": 1, "angle_from_the_leaving_atom": 100}, {"atoms": "Si2–F6", "group": "F", "length_ang": 2.277, "bond_order": 0.19, "charge": -0.72, "hydrogen_bonds_accepted": 1, "angle_from_the_leaving_atom": 85}]}, {"point": "intermediate 1", "what": "an adduct", "molecules": "SiCH₆O₃F⁻ + NH₄⁺ + 3 H₂O", "free_energy_at_25_C_kJ_per_mol": {"ωB97M-V": 51.8, "PBE0-D3(BJ)": 53.7, "r²SCAN-D4": 50.8, "LC-ωPBE-D3(BJ)": 59.7, "CCSD(T)": 56.8, "ωB97M-V in C-PCM": 43.6}, "energy_without_thermal_terms_by_ωB97M-V_kJ_per_mol": -31.9, "centre": "Si2", "centre's_charge": 1.81, "centre's_neighbours": [{"atoms": "Si2–C5", "group": "CH₃, which leaves", "length_ang": 1.876, "bond_order": 0.76, "charge": -0.93}, {"atoms": "Si2–O1", "group": "OH", "length_ang": 1.685, "bond_order": 0.71, "charge": -0.92, "hydrogen_bonds_accepted": 0, "angle_from_the_leaving_atom": 121}, {"atoms": "Si2–O3", "group": "OH", "length_ang": 1.706, "bond_order": 0.66, "charge": -0.9, "hydrogen_bonds_accepted": 1, "angle_from_the_leaving_atom": 121}, {"atoms": "Si2–O4", "group": "OH", "length_ang": 1.755, "bond_order": 0.56, "charge": -0.91, "hydrogen_bonds_accepted": 1, "angle_from_the_leaving_atom": 94}, {"atoms": "Si2–F6", "group": "F", "length_ang": 1.856, "bond_order": 0.38, "charge": -0.65, "hydrogen_bonds_accepted": 1, "angle_from_the_leaving_atom": 89}]}, {"point": "saddle 2", "what": "Between the two ends of its descents, Si2–C5 breaks and H13 moves from O4 to C5.", "unstable_mode_per_cm": "1303i", "that_mode_mostly_changes": ["C5–H13", "O4–H13"], "free_energy_at_25_C_kJ_per_mol": {"ωB97M-V": 176.0, "PBE0-D3(BJ)": 171.0, "r²SCAN-D4": 159.3, "LC-ωPBE-D3(BJ)": 188.7, "CCSD(T)": 180.6, "ωB97M-V in C-PCM": 167.5}, "energy_without_thermal_terms_by_ωB97M-V_kJ_per_mol": 103.3, "centre": "Si2", "centre's_charge": 1.91, "centre's_neighbours": [{"atoms": "Si2–C5", "group": "CH₃, which leaves", "length_ang": 2.442, "bond_order": 0.25, "charge": -0.98}, {"atoms": "Si2–O1", "group": "OH", "length_ang": 1.655, "bond_order": 0.74, "charge": -0.91, "hydrogen_bonds_accepted": 0, "angle_from_the_leaving_atom": 87}, {"atoms": "Si2–O3", "group": "OH", "length_ang": 1.665, "bond_order": 0.7, "charge": -0.89, "hydrogen_bonds_accepted": 1, "angle_from_the_leaving_atom": 88}, {"atoms": "Si2–O4", "group": "OH", "length_ang": 1.654, "bond_order": 0.72, "charge": -0.98, "hydrogen_bonds_accepted": 2, "angle_from_the_leaving_atom": 77}, {"atoms": "Si2–F6", "group": "F", "length_ang": 1.656, "bond_order": 0.55, "charge": -0.62, "hydrogen_bonds_accepted": 0, "angle_from_the_leaving_atom": 175}], "other_changing_bonds": [{"atoms": "O4–H13", "length_ang": 1.144, "bond_order": 0.48}, {"atoms": "C5–H13", "length_ang": 1.537, "bond_order": 0.31}]}, {"point": "the products' complex", "molecules": "SiH₂O₃F⁻ + CH₄ + NH₄⁺ + 3 H₂O", "free_energy_at_25_C_kJ_per_mol": {"ωB97M-V": -54.4, "PBE0-D3(BJ)": -54.8, "r²SCAN-D4": -65.6, "LC-ωPBE-D3(BJ)": -45.3, "CCSD(T)": -55.2, "ωB97M-V in C-PCM": -63.9}, "energy_without_thermal_terms_by_ωB97M-V_kJ_per_mol": -123.2, "centre": "Si2", "centre's_charge": 1.94, "centre's_neighbours": [{"atoms": "Si2–C5", "group": "CH₄, which leaves", "length_ang": 3.956, "bond_order": 0, "charge": -0.67}, {"atoms": "Si2–O1", "group": "OH", "length_ang": 1.637, "bond_order": 0.75, "charge": -0.96, "hydrogen_bonds_accepted": 0}, {"atoms": "Si2–O3", "group": "O", "length_ang": 1.576, "bond_order": 0.97, "charge": -1.09, "hydrogen_bonds_accepted": 2}, {"atoms": "Si2–O4", "group": "OH", "length_ang": 1.652, "bond_order": 0.71, "charge": -0.93, "hydrogen_bonds_accepted": 0}, {"atoms": "Si2–F6", "group": "F", "length_ang": 1.637, "bond_order": 0.58, "charge": -0.61, "hydrogen_bonds_accepted": 0}]}], "barrier": {"at_25_C_kJ_per_mol": {"ωB97M-V": 176.0, "PBE0-D3(BJ)": 171.0, "r²SCAN-D4": 159.3, "LC-ωPBE-D3(BJ)": 188.7, "CCSD(T)": 180.6, "ωB97M-V in C-PCM": 167.5}, "range_over_the_methods_kJ_per_mol": 29.4, "that_range_as_percent_of_ωB97M-V's_barrier": 17, "by_ωB97M-V_it_runs": "from the separate reactants to saddle 2", "its_parts_by_ωB97M-V_kJ_per_mol": {"energy_in_a_vacuum": 9.3, "the_continuum": 94.1, "zero_point_energy": 7.4, "thermal_enthalpy": -7.5, "minus_T_times_entropy": 72.8}, "the_same_rise_by_the_structures'_B3LYP-D4_kJ_per_mol": 198.9}, "rates": [{"celsius": 25, "barrier_by_ωB97M-V_kJ_per_mol": 176.0, "log10_of_the_rate_per_second_with_1_mol_per_L_of_etchant_with_its_parts_together": {"ωB97M-V": -18.0, "PBE0-D3(BJ)": -17.2, "r²SCAN-D4": -15.1, "LC-ωPBE-D3(BJ)": -20.3, "CCSD(T)": -18.9, "ωB97M-V in C-PCM": -16.6}}, {"celsius": 80, "barrier_by_ωB97M-V_kJ_per_mol": 188.6, "log10_of_the_rate_per_second_with_1_mol_per_L_of_etchant_with_its_parts_together": {"ωB97M-V": -15.0, "PBE0-D3(BJ)": -14.3, "r²SCAN-D4": -12.6, "LC-ωPBE-D3(BJ)": -16.9, "CCSD(T)": -15.7, "ωB97M-V in C-PCM": -13.8}}], "another_path": {"mechanism": "dissociative: the bond breaks before the new group binds", "points": ["the reactants' complex", {"point": "saddle 3", "what": "Between the two ends of its descents, Si2–C5 breaks and H11 moves from F6 to C5.", "unstable_mode_per_cm": "696i", "that_mode_mostly_changes": ["F6–H11", "C5–H11"], "free_energy_at_25_C_kJ_per_mol": {"ωB97M-V": 208.8, "PBE0-D3(BJ)": 196.6, "r²SCAN-D4": 184.0, "LC-ωPBE-D3(BJ)": 213.6, "CCSD(T)": 221.1, "ωB97M-V in C-PCM": 202.5}, "energy_without_thermal_terms_by_ωB97M-V_kJ_per_mol": 135.2, "centre": "Si2", "centre's_charge": 1.87, "centre's_neighbours": [{"atoms": "Si2–C5", "group": "CH₄, which leaves", "length_ang": 2.054, "bond_order": 0.39, "charge": -0.91}, {"atoms": "Si2–O1", "group": "O", "length_ang": 1.565, "bond_order": 1.04, "charge": -1.07, "hydrogen_bonds_accepted": 2, "angle_from_the_leaving_atom": 110}, {"atoms": "Si2–O3", "group": "OH", "length_ang": 1.643, "bond_order": 0.74, "charge": -0.91, "hydrogen_bonds_accepted": 0, "angle_from_the_leaving_atom": 98}, {"atoms": "Si2–O4", "group": "OH", "length_ang": 1.631, "bond_order": 0.78, "charge": -0.93, "hydrogen_bonds_accepted": 0, "angle_from_the_leaving_atom": 108}], "other_changing_bonds": [{"atoms": "C5–H11", "length_ang": 1.262, "bond_order": 0.54}, {"atoms": "F6–H11", "length_ang": 1.363, "bond_order": 0.23}]}, {"point": "intermediate 2", "what": "an intermediate with the bond broken and nothing in its place", "molecules": "SiH₂O₃ + CH₄ + F⁻ + NH₄⁺ + 3 H₂O", "free_energy_at_25_C_kJ_per_mol": {"ωB97M-V": 137.9, "PBE0-D3(BJ)": 133.3, "r²SCAN-D4": 122.3, "LC-ωPBE-D3(BJ)": 148.2, "CCSD(T)": 144.6, "ωB97M-V in C-PCM": 130.2}, "energy_without_thermal_terms_by_ωB97M-V_kJ_per_mol": 74.4, "centre": "Si2", "centre's_charge": 1.9, "centre's_neighbours": [{"atoms": "Si2–C5", "group": "CH₄, which leaves", "length_ang": 3.246, "bond_order": 0, "charge": -0.68}, {"atoms": "Si2–O1", "group": "OH", "length_ang": 1.596, "bond_order": 0.88, "charge": -0.91, "hydrogen_bonds_accepted": 0, "angle_from_the_leaving_atom": 83}, {"atoms": "Si2–O3", "group": "O", "length_ang": 1.537, "bond_order": 1.25, "charge": -1.07, "hydrogen_bonds_accepted": 1, "angle_from_the_leaving_atom": 96}, {"atoms": "Si2–O4", "group": "OH", "length_ang": 1.587, "bond_order": 0.9, "charge": -0.93, "hydrogen_bonds_accepted": 0, "angle_from_the_leaving_atom": 93}]}, {"point": "held point 1", "what": "No lower saddle was found for this part, in which Si2–F6 forms. In its place this is the structure relaxed with Si2–F6 held apart, from which DFT falls to the bonded side when it's let go.", "force_left_on_that_bond_eV_per_ang": 0.07, "free_energy_at_25_C_kJ_per_mol": {"ωB97M-V": 166.4, "PBE0-D3(BJ)": 163.1, "r²SCAN-D4": 151.3, "LC-ωPBE-D3(BJ)": 177.9, "CCSD(T)": 173.0, "ωB97M-V in C-PCM": 163.4}, "energy_without_thermal_terms_by_ωB97M-V_kJ_per_mol": 98.5, "centre": "Si2", "centre's_charge": 1.91, "centre's_neighbours": [{"atoms": "Si2–C5", "group": "CH₄, which leaves", "length_ang": 4.79, "bond_order": 0, "charge": -0.67}, {"atoms": "Si2–O1", "group": "OH", "length_ang": 1.609, "bond_order": 0.82, "charge": -0.87, "hydrogen_bonds_accepted": 0, "angle_from_the_leaving_atom": 28}, {"atoms": "Si2–O3", "group": "O", "length_ang": 1.531, "bond_order": 1.29, "charge": -1.07, "hydrogen_bonds_accepted": 1, "angle_from_the_leaving_atom": 139}, {"atoms": "Si2–O4", "group": "OH", "length_ang": 1.588, "bond_order": 0.9, "charge": -0.92, "hydrogen_bonds_accepted": 0, "angle_from_the_leaving_atom": 93}, {"atoms": "Si2–F6", "group": "F", "length_ang": 3.278, "bond_order": 0, "charge": -0.69, "hydrogen_bonds_accepted": 3, "angle_from_the_leaving_atom": 54}], "other_imaginary_modes_counted_as_real_per_cm": ["23i"]}, "the products' complex"], "barrier_at_25_C_kJ_per_mol": {"ωB97M-V": 208.8, "PBE0-D3(BJ)": 196.6, "r²SCAN-D4": 184.0, "LC-ωPBE-D3(BJ)": 213.6, "CCSD(T)": 221.1, "ωB97M-V in C-PCM": 202.5}}, "net_reaction": {"about": "That bond's reaction with the neutral reagent, between separate molecules in the continuum with no explicit water, each at 1 mol/L but for water, which is pure. Against eight measured equilibria, ωB97M-V's net reactions are 28 kJ/mol (109%) too favourable for the four in which HF replaces a borate's OH, and 6 (47%) off on average for the rest. Against the NBS tables (Wagman et al., J. Phys. Chem. Ref. Data 11, Suppl. 2, 1982), ωB97M-V in SMD hydrates a lone HF 14 kJ/mol (43%) too weakly, and a water 4 kJ/mol (16%) too strongly, which by itself makes the side with HF too high.", "smiles": "C[Si](O)(O)O + F >> C + O[Si](O)(O)F", "free_energy_at_25_C_kJ_per_mol": {"ωB97M-V": -133.4, "PBE0-D3(BJ)": -126.5, "r²SCAN-D4": -139.9, "LC-ωPBE-D3(BJ)": -127.5, "CCSD(T)": -135.2, "ωB97M-V in C-PCM": -139.3}, "energy_without_thermal_terms_by_ωB97M-V_kJ_per_mol": -130.0}, "other_saddles_or_held_points": {"about": "These are the structures' own B3LYP-D4 energies, with no thermal terms, above the reactants' complex. None is on the paths above.", "list": [{"between": ["the reactants' complex", "an adduct"], "is_a_saddle": true, "energy_kJ_per_mol": 155.8, "changing_bonds_ang": ["Si–F 2.12", "O–H 1.45", "O–H 1.03", "F–H 1.64", "N–H 1.12", "O–H 1.52"]}, {"between": ["the products' complex", "an intermediate with the bond broken and nothing in its place"], "is_a_saddle": false, "energy_kJ_per_mol": 162.3, "changing_bonds_ang": ["Si–F 3.28"]}, {"between": ["the reactants' complex", "an intermediate with the bond broken and nothing in its place"], "is_a_saddle": true, "energy_kJ_per_mol": 210.7, "changing_bonds_ang": ["Si–C 2.06", "C–H 1.25", "F–H 1.39", "F–H 1.86"]}]}, "starts_in_the_search": 7889, "series": ["Si–CH₃, with OH or F on the centre, in which what changes is the number of F groups on the centre", "Si–CH₃, with OH or OSiH₃ on the centre, in which what changes is the number of OSiH₃ groups on the centre", "Si–CH₃, with OH or CH₃ on the centre, in which what changes is the number of CH₃ groups on the centre", "Si(OH)₃ bound to an organic group, in which what changes is the group that leaves", "Si(OH)₃ bound to a bridging C, in which what changes is the group that leaves", "Si(OH)₃–CH₃ with each etchant"], "structures_ang": {"the separate cluster": ["C -1.303 -0.130 0.599", "Si 0.368 -0.042 -0.171", "O 1.531 -0.867 0.659", "O 0.465 -0.794 -1.636", "O 0.737 1.563 -0.290", "H -1.301 0.343 1.595", "H -1.620 -1.178 0.714", "H -2.048 0.391 -0.025", "H 1.711 -0.606 1.575", "H -0.128 -0.497 -2.342", "H 1.587 1.818 -0.679"], "the reactants' complex": ["O 0.836 0.533 -1.985", "Si -0.662 0.740 -1.344", "O -0.667 1.846 -0.125", "O -1.130 -0.731 -0.730", "C -1.789 1.311 -2.688", "F 2.051 -0.644 1.829", "N 0.957 -2.395 0.202", "O 2.950 0.510 -0.313", "O -2.200 -0.748 1.744", "O -0.005 0.796 2.299", "H 1.619 0.519 -1.370", "H -0.394 1.546 0.778", "H -1.649 -0.738 0.119", "H -1.768 0.610 -3.537", "H -2.826 1.377 -2.323", "H -1.489 2.305 -3.057", "H 1.433 -1.753 0.903", "H 0.600 -3.233 0.670", "H 1.623 -2.679 -0.523", "H 0.166 -1.872 -0.235", "H 0.828 0.244 2.176", "H 3.218 1.416 -0.099", "H -3.013 -0.237 1.875", "H -1.474 -0.175 2.094", "H 2.649 0.111 0.551", "H 0.136 1.339 3.088"], "saddle 1": ["O 1.462 -2.560 -1.588", "Si 0.493 -1.422 -0.865", "O 0.148 -0.080 -1.809", "O -1.014 -2.194 -0.995", "C 0.583 -1.217 0.978", "F 2.485 -0.319 -0.870", "N -1.755 1.493 -0.377", "O 2.469 1.856 0.483", "O -3.020 -0.941 0.423", "O 0.052 2.577 1.503", "H 2.375 -2.231 -1.640", "H 0.955 0.450 -1.922", "H -1.332 -2.365 -1.895", "H -0.072 -1.949 1.476", "H 1.607 -1.345 1.354", "H 0.242 -0.211 1.267", "H -1.161 1.930 0.367", "H -2.358 2.196 -0.812", "H -1.121 1.066 -1.082", "H -2.330 0.721 0.025", "H 3.149 1.772 1.167", "H 2.493 0.987 -0.024", "H -2.920 -1.182 1.356", "H -2.334 -1.470 -0.052", "H 0.940 2.285 1.164", "H -0.036 2.151 2.369"], "intermediate 1": ["O 1.405 -2.669 -1.554", "Si 0.649 -1.366 -0.799", "O 0.063 -0.112 -1.796", "O -0.918 -2.157 -0.818", "C 0.669 -1.176 1.066", "F 2.279 -0.483 -0.873", "N -1.808 1.361 -0.280", "O 2.466 1.855 0.401", "O -2.876 -1.096 0.692", "O 0.048 2.705 1.386", "H 2.343 -2.505 -1.730", "H 0.759 0.507 -2.063", "H -1.265 -2.333 -1.704", "H 1.679 -1.321 1.477", "H 0.353 -0.155 1.336", "H -0.018 -1.877 1.563", "H -1.207 1.886 0.395", "H -2.472 1.997 -0.732", "H -1.185 0.916 -0.989", "H -2.317 0.592 0.205", "H 2.417 1.001 -0.091", "H 2.839 2.490 -0.230", "H -2.160 -1.549 0.165", "H -2.689 -1.319 1.616", "H 0.923 2.390 1.045", "H 0.024 2.418 2.312"], "saddle 2": ["O -1.060 2.329 -1.813", "Si -0.754 1.120 -0.725", "O -1.756 1.003 0.600", "O 0.135 -0.205 -1.160", "C -2.354 -0.249 -1.964", "F 0.424 1.957 0.083", "N 2.762 0.060 -0.192", "O 0.293 -2.302 0.651", "O 2.192 0.596 2.504", "O -0.341 -0.440 2.612", "H -1.717 2.122 -2.491", "H -2.590 0.535 0.451", "H -0.868 -0.473 -1.642", "H -3.162 0.467 -1.727", "H -2.294 -0.296 -3.067", "H -2.699 -1.233 -1.597", "H 2.613 0.244 0.832", "H 3.350 -0.770 -0.314", "H 3.230 0.866 -0.620", "H 1.833 -0.089 -0.649", "H 0.219 -1.598 -0.038", "H -0.404 -2.939 0.434", "H 2.726 0.116 3.154", "H 1.271 0.241 2.610", "H -0.157 -1.208 2.021", "H -0.890 0.144 2.047"], "the products' complex": ["O -1.065 -2.451 -0.685", "Si 0.506 -2.352 -0.235", "O 1.279 -1.027 -0.598", "O 0.631 -2.679 1.379", "C -1.496 0.555 1.550", "F 1.191 -3.649 -0.963", "N 1.940 0.804 1.214", "O 0.252 0.894 -2.020", "O 0.816 2.962 -0.305", "O -2.163 -0.374 -2.028", "H -1.487 -1.685 -1.156", "H 0.684 0.126 -1.519", "H 0.083 -3.391 1.742", "H -0.932 -0.265 2.016", "H -2.554 0.267 1.461", "H -1.411 1.459 2.171", "H 1.566 1.690 0.813", "H 1.704 0.009 0.527", "H 2.953 0.882 1.342", "H 1.502 0.627 2.123", "H 0.691 0.935 -2.883", "H -1.085 0.755 0.552", "H -0.020 3.299 0.051", "H 0.555 2.290 -0.983", "H -1.354 0.195 -2.087", "H -2.784 0.127 -1.478"], "saddle 3": ["O 1.027 0.840 0.574", "Si 0.154 0.252 1.733", "O 0.285 1.100 3.135", "O 0.301 -1.323 2.130", "C -1.836 0.617 1.373", "F -1.381 -1.151 -0.487", "N -0.064 0.030 -2.521", "O 2.296 -0.785 -1.078", "O 0.204 2.555 -1.252", "O 0.642 -2.821 -0.106", "H -1.463 -0.234 0.518", "H -0.091 0.722 3.945", "H 0.467 -1.966 1.389", "H -2.224 0.276 2.342", "H -2.700 0.575 0.682", "H -1.603 1.693 1.371", "H 0.898 -0.326 -2.397", "H -0.388 -0.115 -3.481", "H -0.063 1.044 -2.274", "H -0.677 -0.467 -1.830", "H 3.257 -0.680 -1.028", "H 1.905 -0.145 -0.409", "H 0.497 1.969 -0.492", "H -0.626 2.958 -0.958", "H -0.177 -2.342 -0.379", "H 1.359 -2.276 -0.499"], "intermediate 2": ["O -0.216 -2.759 -0.811", "Si 0.923 -1.645 -0.890", "O 1.633 -1.307 -2.211", "O 1.326 -0.946 0.477", "C -1.616 0.326 -1.346", "F -0.155 -0.948 2.415", "N -0.731 1.592 1.750", "O -1.476 -2.964 1.444", "O 1.168 2.574 -0.092", "O 2.172 1.356 -2.354", "H -0.714 -2.908 0.067", "H -1.823 -0.244 -0.429", "H 0.728 -0.986 1.330", "H -2.254 1.221 -1.367", "H -0.566 0.657 -1.362", "H -1.825 -0.298 -2.226", "H -1.664 1.658 1.329", "H -0.013 1.898 1.051", "H -0.551 0.598 2.050", "H -0.695 2.211 2.566", "H -1.268 -3.772 1.937", "H -1.036 -2.222 1.945", "H 1.939 2.944 0.364", "H 1.537 2.104 -0.881", "H 3.129 1.489 -2.419", "H 2.048 0.371 -2.336"], "held point 1": ["O 0.642 1.658 0.564", "Si 2.004 0.971 0.054", "O 3.002 0.453 1.093", "O 2.224 0.943 -1.518", "C -2.672 1.935 -0.341", "F -0.316 -1.124 -0.929", "N -0.987 -0.833 1.597", "O 1.650 -1.722 2.322", "O 0.088 0.518 -2.829", "O 1.443 -2.909 -0.188", "H -0.024 1.975 -0.071", "H -3.646 2.133 -0.812", "H 1.393 0.890 -2.129", "H -2.139 2.887 -0.194", "H -2.823 1.446 0.632", "H -2.078 1.275 -0.991", "H -1.755 -1.436 1.908", "H -0.097 -1.126 2.057", "H -0.841 -0.921 0.550", "H -1.201 0.139 1.840", "H 2.208 -0.949 2.090", "H 1.649 -2.251 1.488", "H -0.202 -0.149 -2.133", "H -0.567 1.232 -2.802", "H 2.250 -2.788 -0.710", "H 0.794 -2.247 -0.550"]}, "run_times": ["search by a learned potential (OrbMol-v2) plus a model of solvation (26 atoms): 765 s on 32 vCPUs (AMD EPYC).", "convergence of saddles, with the descents to their ends, by B3LYP-D4 in C-PCM water, in PySCF, 7 runs (26 atoms): 257 to 706 s each on 8 vCPUs (AMD EPYC, Intel Xeon).", "relaxation of the lowest candidates by B3LYP-D4 in C-PCM water, in PySCF, 4 runs (26 atoms): 268 to 515 s each on 8 vCPUs (AMD EPYC, Intel Xeon).", "vibrations by B3LYP-D4 in C-PCM water, in PySCF, 8 runs (26 atoms): 491 to 651 s each on 16 vCPUs (AMD EPYC, Intel Xeon).", "search by a learned potential (OrbMol-v2) plus a model of solvation, 2 runs (11 to 15 atoms): 84 to 397 s each on 16 vCPUs (AMD EPYC).", "relaxation of the lowest candidates by B3LYP-D4 in C-PCM water, in PySCF, 5 runs (2 to 15 atoms): 12 to 152 s each on 4 vCPUs (AMD EPYC).", "vibrations by B3LYP-D4 in C-PCM water, in PySCF, 5 runs (2 to 15 atoms): 7 to 250 s each on 4 vCPUs (AMD EPYC).", "search by a learned potential (OrbMol-v2) plus a model of solvation, 3 runs (2 to 8 atoms): 11 to 142 s each on 4 vCPUs (AMD EPYC).", "def2-TZVPD single points in PySCF, in four functionals in SMD water, and in ωB97M-V also in C-PCM and a vacuum, 13 runs (2 to 26 atoms): 11 to 736 s each on 4 vCPUs (AMD EPYC)."]}